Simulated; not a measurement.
{"formula": "LaCoSb2", "space_group": "P4/nmm", "property": "relaxed structure and formation energy", "method": {"name": "r²SCAN", "program": "dft", "known_error": "On magnetic metals in our tests, it missed measured formation enthalpies by 0.08 eV per atom and volumes by 2% on average."}, "notes": ["A learned potential took the relaxation's first steps, and DFT finished it. No distortion of lower symmetry was looked for, except any that an order of spins or orbitals brings, so the crystal may be unstable against one.", "The values with spin–orbit coupling rest on a further run, with no atom moved and the spins started along c. All the others leave it out.", "The hull is built from a list of measured and predicted phases of these elements, in the same method. Most of those were relaxed by a learned potential and then loosely by DFT, which in a few left the potential's cell as it was.", "In our tests the cohesive energies of 22 transition metals missed by 0.4 eV per atom on average, and a compound carries its elements' errors in proportion.", "The states at the Fermi level are averaged over about 0.1 eV.", "A label such as Sb1 counts that element's sites, in the structure's order.", "The formation energy is relative to double hcp La, ferromagnetic fcc Co (lower in r²SCAN than its usual form) and rhombohedral Sb.", "Our list of phases has no other structure of this formula, so none was compared.", "r²SCAN puts the magnetic metals Cr, Fe and Co too low in energy beside many of their compounds, so one that has been made can seem unstable, most of all where that element is among its competing phases. In our tests, the formation energies of CoSb, Co₂P, Zr₂Co, HfCo₂, FeGe, FeSi and Cr₃Si lay about 0.1 to 0.2 eV per atom above measured ones, but those of Pt's alloys with Cr or Fe (CrPt₃, FePt, FePt₃ and Fe₃Pt) lay about as far below.", "r²SCAN can give a metal moments that are too large, or that the real one lacks, and can choose the wrong order."], "caution": "Some of these results are doubtful; see the notes after them.", "values": {"formation_energy_eV_per_atom": -0.73, "energy_above_hull_meV_per_atom": 85, "cohesive_energy_eV_per_atom": 4.17, "band_gap_eV": 0.0, "states_at_fermi_level_per_eV_per_atom": 0.42, "unenhanced_sommerfeld_coefficient_mJ_per_K2_per_mol_of_atoms": 0.98, "density_g_per_cm3": 7.39, "volume_Å3_per_atom": 24.79, "magnetic_order": "antiferromagnetic", "kind_of_order_is_decided_in_this_method": true, "net_moment_μB_per_formula_unit": 0.0, "formation_energy_with_spin_orbit_eV_per_atom": -0.73, "band_gap_with_spin_orbit_eV": 0.0, "states_at_fermi_level_with_spin_orbit_per_eV_per_atom": 0.41, "dimensions_of_bonding": 3, "is_polar": false, "nearest_neighbours_Å": {"Co–Sb": 2.56, "Sb–Sb": 3.13, "La–Co": 3.28}, "neighbours": {"La": "4 Co at 3.28 Å and 8 Sb (4 at 3.33 and 4 at 3.44 Å) [1 more Sb at 3.71 Å]", "Co": "4 Sb at 2.56 Å, 4 Co at 3.13 Å and 4 La at 3.28 Å", "Sb1": "4 Sb at 3.13 Å and 4 La at 3.44 Å", "Sb2": "4 Co at 2.56 Å and 4 La at 3.33 Å [1 more La at 3.71 Å]"}, "lowest_mixture_of_other_formulas": [{"formula": "LaSb", "space_group": "Fm-3m", "share_of_atoms": 0.5, "formation_energy_eV_per_atom": -1.534, "structure_is_from": "the Materials Project"}, {"formula": "CoSb3", "space_group": "Im-3", "share_of_atoms": 0.333, "formation_energy_eV_per_atom": -0.142, "structure_is_from": "the Materials Project"}, {"formula": "Co", "share_of_atoms": 0.167}], "energy_above_that_mixture_meV_per_atom": 85}, "structure": {"origin_choice": 2, "cell": {"a": 4.429, "c": 10.11}, "sites": [["La", "2c", 0.25, 0.25, 0.2398], ["Co", "2a", 0.75, 0.25, 0], ["Sb", "2b", 0.75, 0.25, 0.5], ["Sb", "2c", 0.25, 0.25, 0.8727]], "relaxed_in": "r²SCAN", "before_relaxation": {"source": "a calculated one from the Materials Project", "space_group": "P4/nmm", "origin_choice": 2, "cell": {"a": 4.399, "c": 10.035}, "sites": [["La", "2c", 0.25, 0.25, 0.244], ["Co", "2a", 0.75, 0.25, 0], ["Sb", "2b", 0.75, 0.25, 0.5], ["Sb", "2c", 0.25, 0.25, 0.8726]]}}, "notes_on_the_results": {"notes": ["The relaxed crystal is itself among the listed phases, one from the Materials Project, and the Materials Project or the COD lists a sample in its space group.", "In its magnetic order, a distortion strains the crystal by up to 0.3% and shifts atoms by up to 0.05 Å, which is averaged out in the structure that is given."]}, "run_times": {"relaxation_and_ground_state": ["r²SCAN single point, 9 runs: from 9 s (8 atoms, 256 k-points, light settings) to 3.2 min (16 atoms, 128 k-points, spin-polarised, light settings) on 4 vCPUs, summing to 9.1 min.", "r²SCAN single point, 7 runs (spin-polarised): from 15 s (16 atoms, 128 k-points, light settings) to 5.2 min (32 atoms, 128 k-points) on 16 vCPUs, summing to 10 min.", "r²SCAN relaxation (8 atoms, 196 k-points, spin-polarised, 5 steps): 1.7 min on 4 vCPUs (Intel Xeon 6975P-C).", "r²SCAN relaxation, 4 runs (spin-polarised): from 44 s (8 atoms, 512 k-points, 4 steps) to 5.3 min (32 atoms, 128 k-points, 4 steps) on 16 vCPUs (AMD EPYC), summing to 10 min.", "r²SCAN single point with band energies (32 atoms, 128 k-points, bands at 87 k-points, spin-polarised): 5.1 min on 16 vCPUs (AMD EPYC).", "r²SCAN single point with density of states (32 atoms, 45 k-points, 360-point k-mesh for the density of states, spin-polarised): 2.1 min on 16 vCPUs (AMD EPYC).", "r²SCAN+SOC single point with density of states (32 atoms, 45 k-points, 360-point k-mesh for the density of states): 57 min on 16 vCPUs (AMD EPYC).", "Together these used 23 vCPU-hours."]}}